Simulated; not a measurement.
{"formula": "CaMg2NpO6", "space_group": "R3", "property": "relaxed structure and formation energy", "method": {"name": "r²SCAN", "program": "dft", "known_error": "On compounds of Pa to Cm in our tests, with or without rVV10, it missed over 50 measured formation enthalpies by 0.07 to 0.08 eV per atom and 147 volumes by 2.2% on average."}, "notes": ["A learned potential took the relaxation's first steps, and DFT finished it. No distortion of lower symmetry was looked for, except any that an order of spins or orbitals brings, so the crystal may be unstable against one.", "The values with spin–orbit coupling rest on a further run, with no atom moved and the spins started along c. All the others leave it out. With Pa to Cm we haven't tested the coupling's effect on the formation energy against measurement, and it can differ much between functionals and between programs.", "The hull is built from a list of measured and predicted phases of these elements, in the same method. Most of those were relaxed by a learned potential and then loosely by DFT, which in a few left the potential's cell as it was.", "In our tests the cohesive energies of Th to Cm missed by up to 1 eV per atom.", "A label such as Mg1 counts that element's sites, in the structure's order.", "The formation energy is relative to fcc Ca, hcp Mg, α-Np and O₂ molecules.", "Our list of phases has no other structure of this formula, so none was compared.", "A partly filled 5f shell has several states in r²SCAN, and a calculation can end in one that is up to 0.1 eV per atom above the lowest, with another gap and another ranking of the magnetic orders.", "The moments on neptunium are the spins alone, without the orbital moment, which opposes the spin and is usually as large or larger. The real moments on neptunium, and their order, may be quite different, or they may vanish.", "Neptunium has no stable isotope, so this crystal is radioactive.", "With spin–orbit coupling a gap in r²SCAN is usually too narrow, so it needn't be nearer the real one than the gap without.", "r²SCAN can choose the wrong magnetic order, or give one to a crystal that really has none."], "values": {"formation_energy_eV_per_atom": -3.08, "energy_above_hull_meV_per_atom": 61, "cohesive_energy_eV_per_atom": 5.77, "band_gap_eV": 2.17, "gap_is_direct": false, "least_direct_gap_eV": 2.22, "density_g_per_cm3": 5.66, "volume_Å3_per_atom": 12.38, "magnetic_order": "ferromagnetic", "kind_of_order_is_decided_in_this_method": true, "net_moment_μB_per_formula_unit": 1.0, "formation_energy_with_spin_orbit_eV_per_atom": -3.11, "band_gap_with_spin_orbit_eV": 1.83, "dimensions_of_bonding": 3, "is_polar": true, "nearest_neighbours_Å": {"Mg–O": 2.04, "Np–O": 2.06, "Ca–O": 2.27}, "neighbours": {"Ca": "6 O (3 at 2.27 and 3 at 2.41 Å) [CaO₆ octahedron, angles 77 to 106°]", "Mg1": "6 O (3 at 2.04 and 3 at 2.20 Å) [MgO₆ octahedron, angles 81 to 100°]", "Mg2": "6 O (3 at 2.04 and 3 at 2.28 Å) [MgO₆ octahedron, uneven bonds, angles 72 to 103°]", "Np": "6 O (3 at 2.06 and 3 at 2.09 Å) [NpO₆ octahedron, angles 82 to 101°]", "O1": "2 Mg at 2.04 and 2.20 Å, 1 Np at 2.09 Å and 1 Ca at 2.41 Å", "O2": "2 Mg at 2.04 and 2.28 Å, 1 Np at 2.06 Å and 1 Ca at 2.27 Å"}, "shortest_distances_of_other_pairs_Å": {"Mg–Np": 3.02, "Ca–Mg": 3.05, "Ca–Np": 3.83, "Mg–Mg": 3.85}, "lowest_mixture_of_other_formulas": [{"formula": "CaNpO4", "space_group": "P2_1/c", "share_of_atoms": 0.6, "formation_energy_eV_per_atom": -3.252, "structure_is_from": "Alexandria"}, {"formula": "MgO", "space_group": "Fm-3m", "share_of_atoms": 0.4, "formation_energy_eV_per_atom": -2.973, "structure_is_from": "the Materials Project"}], "energy_above_that_mixture_meV_per_atom": 61}, "structure": {"cell": {"a": 5.427, "c": 14.563}, "sites": [["Ca", "3a", 0, 0, 0], ["Mg", "3a", 0, 0, 0.2094], ["Mg", "3a", 0, 0, 0.722], ["Np", "3a", 0, 0, 0.5149], ["O", "9b", -0.0022, 0.3173, 0.1155], ["O", "9b", 0.0679, 0.7054, 0.2739]], "relaxed_in": "r²SCAN", "before_relaxation": {"source": "a calculated one from the Alexandria database", "space_group": "R3", "cell": {"a": 5.477, "c": 14.748}, "sites": [["Ca", "3a", 0, 0, 0], ["Mg", "3a", 0, 0, 0.209], ["Mg", "3a", 0, 0, 0.7222], ["Np", "3a", 0, 0, 0.5149], ["O", "9b", 0.0005, 0.3199, 0.1149], ["O", "9b", 0.0659, 0.7027, 0.2729]]}}, "notes_on_the_results": {"notes": ["Through its 6 O, Ca shares a face with 1 Mg, edges with 3 Mg, and corners with 3 Mg and 6 Np. Through its 6 O, Mg1 shares a face with 1 Ca, edges with 3 Np, and corners with 3 Ca and 6 Mg (Mg–O–Mg 130 to 141°). Through its 6 O, Mg2 shares a face with 1 Np, edges with 3 Ca, and corners with 6 Mg (Mg–O–Mg 130 to 141°) and 3 Np. Through its 6 O, Np shares a face with 1 Mg, edges with 3 Mg, and corners with 6 Ca and 3 Mg.", "The band gap is indirect, from the zone-boundary point k = (0.5, 0, 0.5) to the zone-boundary point k = (0, 0, 1.5). Both edges of the gap belong to the majority spin. The least direct gap within one spin lies at a point near k = (0.22, 0.06, 0.33). r²SCAN puts the filled 5f levels of neptunium too high and the empty ones too low, so the real gap may be much wider than r²SCAN's, as it was by 1.5 to 2 eV in our tests of three dioxides. Here k is in the reciprocal axes of the conventional cell."]}, "run_times": {"relaxation_and_ground_state": ["The learned potential PET-OMat, first guess at the structure, which DFT may not use (10 atoms): 9 s on 4 vCPUs (AMD EPYC).", "r²SCAN single point, 4 runs: from 8 s (10 atoms, 4×4×4 k-mesh, light settings) to 31 s (10 atoms, 98 k-points, spin-polarised) on 4 vCPUs (Intel Xeon), summing to 74 s.", "r²SCAN single point, 9 runs (spin-polarised): from 9 s (20 atoms, 32 k-points, light settings) to 59 s (20 atoms, 196 k-points) on 16 vCPUs (Intel Xeon), summing to 4.0 min.", "r²SCAN relaxation (10 atoms, 98 k-points, spin-polarised, 7 steps): 51 s on 16 vCPUs (Intel Xeon).", "r²SCAN single point with band energies, 2 runs (10 atoms, 392 k-points, spin-polarised): 34 s (bands at 90 k-points) and 41 s (bands at 87 k-points) on 16 vCPUs (Intel Xeon).", "r²SCAN single point with band energies (10 atoms, 4×4×4 k-mesh, bands at 16 k-points, spin-polarised): 28 s on 4 vCPUs (Intel Xeon).", "r²SCAN+SOC single point with band energies, 2 runs (10 atoms, 4×4×4 k-mesh): 28 s (bands at 16 k-points) and 3.0 min (with a search for the band edges over many further k-points) on 16 vCPUs.", "Together these used 2.7 vCPU-hours."]}}